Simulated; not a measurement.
{"material": "amorphous Hf₀.₈Ge₀.₂O₂ on Si", "family": "amorphous insulators on silicon, germanium and other cubic channels", "design": {"channel": "Si", "host": "Hf", "guest": "Ge", "share": 0.2, "nitrogen": 0}, "what": "one cell of amorphous Hf₀.₈Ge₀.₂O₂", "formula": "Hf28Ge7O70", "method": "Quenched from the melt with the learned potential PET-MAD, which also gave the vibrations, and relaxed with its cell in r²SCAN (our DFT code). The gap with vibrations is from one snapshot, so its difference from the gap at rest is noisy. A gap is at Γ. It passes over one filled level for every 20 anions, and up to as many empty ones that are spread over fewer than ten atoms. The optical permittivity is from r²SCAN in VASP.", "check_against_measurements": {"summary": "This method failed its check, against internal photoemission from one group on 12 channels and photoemission from seven groups on silicon. Between channels, a change in the insulator's conduction edge over the channel's valence edge was 0.68 eV off (root mean square), where 0.5 was allowed and predicting no change gives 0.70. A change of insulator was 0.69 eV off for electrons, against 0.64, and 0.87 for holes, against 0.92. Without silica, both were about twice as far off as predicting no change. Against internal photoemission, the conduction edges of insulators other than silica lay 0.5 eV too low on silicon, on average, and 0.5 eV too high on germanium. Barriers for holes were 0.7 eV too high on average, and Al₂O₃'s and HfO₂'s on silicon 0.9 to 2.3 eV too high. Nine of the alloy channels weren't compared, SiGe among them. The channel's gap, which the barrier for electrons subtracts, is unchecked, as are the density, the permittivity and the bonds.", "properties": {}}, "caveats": ["By our own rule, a cell is partly crystallised if its cations' strongest Bragg peak is over half a perfect crystal's. Glassy ones have 0.15 to 0.4 of it, and some lie between.", "The hybrid's gaps of these glasses can miss those of real films by about 2 eV either way. Silica's is 9.9 eV against a measured 8.9 (Afanas'ev and Stesmans, 2000)."], "quench_ps": 13.8, "partly_crystallised": false, "density_g_cm3": 7.626, "optical_permittivity_zz": 3.781, "gap_ev": {"r2scan": 4.113, "hse06": 5.222, "dielectric_dependent_pbe0": 6.121, "dielectric_dependent_pbe0_with_vibrations": 5.819}, "cations": {"Ge": {"anions_around": 4.286, "median_bond_angstrom": 1.773}, "Hf": {"anions_around": 6.214, "median_bond_angstrom": 2.098}}, "largest_force_left_ev_angstrom": 0.053, "structure_from_learned_potential": {"lattice_angstrom": [[11.348, 0.0, 0.0], [0.0, 11.348, 0.0], [0.0, 0.0, 11.348]], "sites_fractional": [["O", 0.6426, 0.4726, 0.0173], ["O", 0.068, 0.0924, 0.0686], ["O", 0.0899, 0.8399, 0.9958], ["O", 0.2952, 0.1147, 0.1192], ["O", 0.8797, 0.1934, 0.7855], ["O", 0.913, 0.5337, 0.0881], ["O", 0.3151, 0.8258, 0.513], ["Hf", 0.2917, 0.4749, 0.0749], ["Hf", 0.59, 0.4464, 0.1915], ["O", 0.2053, 0.5112, 0.6669], ["Hf", 0.6293, 0.4742, 0.6242], ["O", 0.3142, 0.2664, 0.7708], ["O", 0.8527, 0.5531, 0.3025], ["Hf", 0.2153, 0.4162, 0.8124], ["Hf", 0.1389, 0.218, 0.1701], ["O", 0.7333, 0.3364, 0.1878], ["Hf", 0.3745, 0.0131, 0.5135], ["O", 0.9373, 0.6869, 0.8757], ["O", 0.9904, 0.9266, 0.5009], ["O", 0.4953, 0.7529, 0.9986], ["Hf", 0.0071, 0.4729, 0.2421], ["Hf", 0.8092, 0.3983, 0.9938], ["Hf", 0.9134, 0.3349, 0.6766], ["O", 0.6264, 0.6228, 0.2008], ["O", 0.1073, 0.6261, 0.1939], ["O", 0.4714, 0.6035, 0.5473], ["Hf", 0.2452, 0.7084, 0.2799], ["O", 0.9628, 0.974, 0.2495], ["O", 0.3075, 0.8451, 0.1755], ["O", 0.0286, 0.4999, 0.4184], ["Ge", 0.9886, 0.8749, 0.3577], ["O", 0.7484, 0.9833, 0.5247], ["O", 0.8581, 0.4467, 0.8372], ["O", 0.5424, 0.371, 0.7624], ["Hf", 0.6018, 0.9757, 0.6604], ["O", 0.4492, 0.3809, 0.1054], ["Ge", 0.6587, 0.995, 0.1544], ["O", 0.6769, 0.8397, 0.1904], ["O", 0.6528, 0.9969, 0.9932], ["Ge", 0.6812, 0.0866, 0.4273], ["O", 0.2226, 0.3854, 0.4807], ["O", 0.1983, 0.0213, 0.5457], ["O", 0.2586, 0.5954, 0.4212], ["Hf", 0.0172, 0.1872, 0.9043], ["Hf", 0.1659, 0.909, 0.8483], ["Hf", 0.4674, 0.2259, 0.6717], ["Ge", 0.8242, 0.2193, 0.2386], ["O", 0.1615, 0.1683, 0.3305], ["O", 0.4937, 0.9502, 0.1313], ["O", 0.4798, 0.4432, 0.324], ["Hf", 0.1487, 0.8427, 0.5795], ["O", 0.4341, 0.7323, 0.3383], ["Hf", 0.8438, 0.6074, 0.7554], ["Hf", 0.497, 0.9077, 0.9296], ["O", 0.4288, 0.0417, 0.6849], ["O", 0.6147, 0.0534, 0.2918], ["O", 0.7234, 0.5629, 0.501], ["O", 0.5504, 0.8605, 0.7789], ["O", 0.9378, 0.2857, 0.0244], ["O", 0.6209, 0.1372, 0.7428], ["O", 0.901, 0.0334, 0.9338], ["O", 0.1315, 0.8197, 0.3572], ["Hf", 0.8758, 0.9064, 0.6385], ["Ge", 0.1456, 0.5349, 0.5228], ["O", 0.9034, 0.7759, 0.1046], ["O", 0.7891, 0.19, 0.3869], ["O", 0.4957, 0.3654, 0.5546], ["O", 0.6752, 0.5867, 0.7496], ["O", 0.6973, 0.265, 0.945], ["O", 0.5584, 0.1118, 0.518], ["Ge", 0.3536, 0.9935, 0.1953], ["Hf", 0.9622, 0.9511, 0.0733], ["O", 0.0314, 0.9039, 0.721], ["O", 0.1534, 0.0856, 0.8374], ["O", 0.3443, 0.193, 0.535], ["O", 0.1575, 0.5393, 0.9591], ["O", 0.4714, 0.1877, 0.9325], ["O", 0.0638, 0.3294, 0.7979], ["Hf", 0.8851, 0.6109, 0.4798], ["O", 0.0743, 0.6794, 0.5453], ["O", 0.1984, 0.2799, 0.99], ["Hf", 0.3867, 0.4609, 0.4612], ["O", 0.9327, 0.5139, 0.6295], ["Hf", 0.4994, 0.7532, 0.1689], ["O", 0.9658, 0.2886, 0.2462], ["O", 0.8478, 0.7377, 0.6203], ["O", 0.2346, 0.8109, 0.7307], ["O", 0.3283, 0.9656, 0.9227], ["O", 0.0176, 0.2537, 0.5641], ["Hf", 0.5287, 0.3556, 0.9324], ["Hf", 0.1699, 0.2043, 0.4978], ["Hf", 0.0313, 0.6589, 0.0144], ["Hf", 0.3043, 0.1509, 0.9241], ["O", 0.8747, 0.7656, 0.3609], ["Ge", 0.448, 0.7463, 0.4932], ["O", 0.3558, 0.6169, 0.1555], ["O", 0.5297, 0.8733, 0.5234], ["O", 0.7498, 0.3507, 0.6217], ["O", 0.3648, 0.4525, 0.9132], ["O", 0.7958, 0.0904, 0.148], ["Hf", 0.7427, 0.1097, 0.8687], ["O", 0.1693, 0.3972, 0.1898], ["Hf", 0.7949, 0.6958, 0.2125], ["O", 0.7598, 0.9594, 0.7563], ["O", 0.3728, 0.0206, 0.3403]]}, "structure_after_r2scan": {"lattice_angstrom": [[11.38, 0.063, 0.055], [0.063, 10.806, 0.058], [0.055, 0.058, 11.733]], "sites_fractional": [["O", 0.6242, 0.4747, 0.0173], ["O", 0.0699, 0.0998, 0.0609], ["O", 0.0858, 0.8424, 0.9959], ["O", 0.2904, 0.1147, 0.1257], ["O", 0.8803, 0.195, 0.7896], ["O", 0.8938, 0.5457, 0.1001], ["O", 0.3202, 0.8204, 0.5167], ["Hf", 0.2801, 0.4655, 0.0676], ["Hf", 0.5668, 0.4332, 0.1869], ["O", 0.212, 0.5155, 0.6605], ["Hf", 0.6292, 0.485, 0.6252], ["O", 0.3129, 0.2689, 0.7748], ["O", 0.8515, 0.5455, 0.3128], ["Hf", 0.2149, 0.4295, 0.8088], ["Hf", 0.1347, 0.2055, 0.1848], ["O", 0.719, 0.3309, 0.1805], ["Hf", 0.386, 0.0133, 0.509], ["O", 0.9297, 0.6949, 0.8801], ["O", 0.0054, 0.9337, 0.4938], ["O", 0.4997, 0.7572, 0.0025], ["Hf", 0.0058, 0.4742, 0.2469], ["Hf", 0.7955, 0.4091, 0.9903], ["Hf", 0.9134, 0.3377, 0.6796], ["O", 0.6251, 0.6092, 0.2062], ["O", 0.1115, 0.6183, 0.1843], ["O", 0.4723, 0.5831, 0.5373], ["Hf", 0.2515, 0.6947, 0.2759], ["O", 0.9887, 0.9901, 0.2485], ["O", 0.3151, 0.8387, 0.1752], ["O", 0.0335, 0.5069, 0.414], ["Ge", 0.001, 0.8805, 0.3542], ["O", 0.7537, 0.9872, 0.5215], ["O", 0.8506, 0.4552, 0.8383], ["O", 0.5365, 0.381, 0.7643], ["Hf", 0.6065, 0.9678, 0.6586], ["O", 0.4352, 0.3605, 0.0956], ["Ge", 0.6582, 0.9944, 0.1541], ["O", 0.6751, 0.8331, 0.1876], ["O", 0.6569, 0.9998, 0.997], ["Ge", 0.6803, 0.0866, 0.4236], ["O", 0.2074, 0.3789, 0.4869], ["O", 0.2121, 0.0235, 0.5567], ["O", 0.2708, 0.582, 0.4173], ["Hf", 0.0128, 0.199, 0.9094], ["Hf", 0.162, 0.9076, 0.8506], ["Hf", 0.4671, 0.2273, 0.6785], ["Ge", 0.8176, 0.22, 0.2379], ["O", 0.1537, 0.1602, 0.3422], ["O", 0.4953, 0.9599, 0.1324], ["O", 0.4686, 0.4033, 0.3234], ["Hf", 0.159, 0.8432, 0.5907], ["O", 0.4367, 0.7335, 0.3354], ["Hf", 0.8448, 0.6218, 0.7524], ["Hf", 0.4965, 0.9202, 0.9347], ["O", 0.4317, 0.0377, 0.6754], ["O", 0.6184, 0.0523, 0.2911], ["O", 0.7265, 0.5757, 0.5063], ["O", 0.5563, 0.8703, 0.7914], ["O", 0.9279, 0.299, 0.0232], ["O", 0.6217, 0.1372, 0.7364], ["O", 0.8976, 0.0383, 0.9395], ["O", 0.1386, 0.8112, 0.3437], ["Hf", 0.8885, 0.9273, 0.6292], ["Ge", 0.1528, 0.5369, 0.5176], ["O", 0.9035, 0.7835, 0.1139], ["O", 0.7838, 0.1985, 0.3829], ["O", 0.5159, 0.3543, 0.558], ["O", 0.6774, 0.6053, 0.7436], ["O", 0.6929, 0.2672, 0.9369], ["O", 0.5581, 0.106, 0.5127], ["Ge", 0.3567, 0.9931, 0.2011], ["Hf", 0.9575, 0.9603, 0.0799], ["O", 0.0383, 0.9166, 0.7175], ["O", 0.1509, 0.0931, 0.8422], ["O", 0.3477, 0.2113, 0.5288], ["O", 0.1515, 0.5467, 0.9559], ["O", 0.469, 0.1701, 0.9226], ["O", 0.063, 0.3413, 0.7982], ["Hf", 0.888, 0.6178, 0.4807], ["O", 0.0815, 0.6846, 0.5413], ["O", 0.1969, 0.2937, 0.991], ["Hf", 0.3864, 0.418, 0.4648], ["O", 0.9361, 0.5209, 0.6311], ["Hf", 0.5012, 0.7465, 0.1665], ["O", 0.9599, 0.2849, 0.2412], ["O", 0.8593, 0.7519, 0.6151], ["O", 0.2338, 0.802, 0.7384], ["O", 0.3212, 0.9617, 0.9243], ["O", 0.0081, 0.2359, 0.5726], ["Hf", 0.5216, 0.3549, 0.9288], ["Hf", 0.1615, 0.197, 0.5035], ["Hf", 0.0218, 0.6643, 0.0153], ["Hf", 0.2966, 0.1543, 0.9286], ["O", 0.8835, 0.7709, 0.354], ["Ge", 0.4494, 0.7333, 0.4853], ["O", 0.3663, 0.5992, 0.1567], ["O", 0.5347, 0.8605, 0.5257], ["O", 0.7521, 0.3558, 0.6286], ["O", 0.3609, 0.4599, 0.9124], ["O", 0.8011, 0.0809, 0.154], ["Hf", 0.7425, 0.1047, 0.8631], ["O", 0.1675, 0.3866, 0.1957], ["Hf", 0.7957, 0.6847, 0.2129], ["O", 0.7676, 0.958, 0.7482], ["O", 0.3725, 0.0217, 0.3414]]}, "run_times": ["r²SCAN and HSE06 on the channel's crystal in our DFT code (8 atoms): 26 s on 16 vCPUs (Intel Xeon).", "melt, quench and vibrations of the glass with PET-MAD, 6 runs (105 atoms): 1,122 to 1,193 s each on 4 vCPUs (Intel Xeon).", "r²SCAN relaxation of the glass in our DFT code, 6 runs (105 atoms): 299 to 1,637 s each on 16 vCPUs (Intel Xeon).", "levels of the glass in our DFT code, once with HSE06 and twice with dielectric-dependent PBE0, 6 runs (105 atoms): 559 to 3,301 s each on 16 vCPUs (Intel Xeon).", "melt and quench of the insulator on the channel with PET-MAD, 10 runs (224 atoms): 444 to 1,572 s each on 16 vCPUs (AMD EPYC, Intel Xeon).", "r²SCAN relaxation of the stack in our DFT code, 10 runs (224 atoms): 157 to 998 s each on 16 vCPUs (AMD EPYC, Intel Xeon)."]}